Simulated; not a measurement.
{"formula": "Sb2Te3", "space_group": "R-3m", "property": "Seebeck coefficient against doping and temperature", "of": {"carriers": "holes"}, "method": {"name": "Boltzmann equation at a constant relaxation time, on HSE06's bands with spin–orbit coupling, as our own script fitted them to its levels and r²SCAN's", "program": "The DFT code and BoltzTraP2 26.3.1", "known_error": "In our tests on five undoped semimetals at 300 K, it had the wrong sign in two, and missed the measured coefficients by 8 to 79 μV/K, while it gave another, Fe₂VAl, a false gap of about 1 eV. In our tests on 16 doped crystals with gaps under 1 eV in r²SCAN, it missed 66 measured coefficients by 20 μV/K in the median, and nine in ten by under 70. Our checks add no k-points between the lines that a note describes, so a value can occasionally be off by several times what they show, above all where many bands cross near an edge, as in a supercell. The valence and conduction bands come so close near the Fermi level that the interpolation may not follow them, which our checks wouldn't show. That can put the mean conductivities about 10% off, the first set's mean coefficients about 10% or 10 μV/K, whichever is more, and the other values perhaps further."}, "notes": ["Each mass is that of one parabolic band with as many holes and the same conductivity or Seebeck coefficient. Those are of the holes alone, and count the undoped crystal's own among them.", "The values without an axis are for grains of all orientations side by side.", "While one sign of carrier conducts, the coefficient depends on how the relaxation time changes with energy, and not on its length. The second set of values has scattering in proportion to the density of states, which in doped crystals missed measurements by more, nearly always falling short, and sometimes had the wrong sign.", "The highest power factor is sought among the dopings of 10¹⁷ to 10²¹ per cm³ that give the coefficient the carriers' own sign, and leave the Fermi level within 0.5 eV of the gap.", "Doping only moves the Fermi level in the static crystal's bands, which is crude at 10²¹ per cm³. Phonon drag and polarons are left out, and whether the crystal can be so doped or so heated isn't calculated.", "The remaining notes are on the crystal's structure and ground state.", "The ground state's two gaps alone don't show whether spin–orbit coupling has inverted the bands.", "Without spin–orbit coupling, a narrow gap in r²SCAN+rVV10 of a compound of Sb, Te, Hg or Tl can be too wide as well as too narrow.", "With spin–orbit coupling a gap in r²SCAN+rVV10 is usually too narrow, unless the bands are inverted, so it needn't be nearer the real one than the gap without."], "caution": "Some of these results are doubtful; see the notes after them.", "structure": {"cell": {"a": 4.284, "c": 31}, "sites": [["Sb", "6c", 0, 0, 0.3971], ["Te", "3a", 0, 0, 0], ["Te", "6c", 0, 0, 0.2148]], "relaxed_in": "r²SCAN+rVV10", "starting_structure": "a measured one from the Crystallography Open Database"}, "values": {"net_doping_per_cm3": [1e+18, 1e+19, 1e+20, 1e+21], "seebeck_coefficient_microvolt_per_K": {"300 K": [null, 175, 107, 27], "600 K": [65, 247, 172, 55], "900 K": [37, 119, 211, 87]}, "seebeck_coefficient_with_scattering_by_density_of_states_microvolt_per_K": {"300 K": [null, -12, 18, -8], "600 K": [-2, null, 5, -3], "900 K": [-14, -7, null, 4]}, "seebeck_coefficient_by_axis_microvolt_per_K": {"a": {"300 K": [null, 166, 104, 26], "600 K": [38, 230, 167, 53], "900 K": [11, 92, 204, 85]}, "c": {"300 K": [null, 241, 120, 33], "600 K": [312, 340, 190, 61], "900 K": [234, 282, 237, 93]}}, "conductivity_over_relaxation_time_1e18_per_ohm_m_s": {"300 K": [0.36, 2.0, 16, 79], "600 K": [1.1, 2.0, 14, 75], "900 K": [3.3, 3.5, 12, 71]}, "conductivity_over_relaxation_time_by_axis_1e18_per_ohm_m_s": {"a": {"300 K": [0.5, 2.7, 20, 90], "600 K": [1.5, 2.5, 16, 86], "900 K": [4.4, 4.5, 14, 81]}, "c": {"300 K": [null, 0.79, 9.4, 56], "600 K": [0.34, 0.91, 8.2, 54], "900 K": [1.2, 1.5, 7.2, 50]}}, "undoped_seebeck_coefficient_microvolt_per_K": {"300 K": -22, "600 K": 22, "900 K": 28}, "undoped_seebeck_coefficient_with_scattering_by_density_of_states_microvolt_per_K": {"300 K": null, "600 K": -8, "900 K": -15}, "undoped_seebeck_coefficient_by_axis_microvolt_per_K": {"a": {"300 K": null, "600 K": -4, "900 K": 1}, "c": {"300 K": null, "600 K": 284, "900 K": 226}}, "undoped_conductivity_over_relaxation_time_1e18_per_ohm_m_s": {"300 K": null, "600 K": 1.1, "900 K": 3.3}, "undoped_conductivity_over_relaxation_time_by_axis_1e18_per_ohm_m_s": {"a": {"300 K": null, "600 K": 1.5, "900 K": 4.4}, "c": {"300 K": null, "600 K": 0.3, "900 K": 1.2}}, "undoped_carriers_of_each_sign_per_cm3": {"300 K": 2.4e+17, "600 K": 2.8e+18, "900 K": 1.2e+19}, "fermi_level_below_the_valence_band_top_eV": {"300 K": [0.03, 0.12, 0.23, 0.45], "600 K": [-0.01, 0.05, 0.19, 0.44], "900 K": [-0.04, -0.01, 0.14, 0.42]}, "conductivity_mass_in_electron_masses": {"300 K": [0.086, 0.14, 0.17, 0.36], "600 K": [0.16, 0.17, 0.21, 0.37], "900 K": [0.22, 0.22, 0.25, 0.4]}, "seebeck_mass_in_electron_masses": {"300 K": [null, 0.36, 0.84, 0.91], "600 K": [0.47, 0.57, 0.81, 0.93], "900 K": [0.74, 0.75, 0.84, 1.0]}, "highest_power_factor_over_relaxation_time_1e10_W_per_m_K2_s": {"300 K": null, "600 K": 42, "900 K": 64}, "doping_at_that_power_factor_per_cm3": {"300 K": null, "600 K": 1e+20, "900 K": 3e+20}, "seebeck_coefficient_at_that_power_factor_microvolt_per_K": {"300 K": null, "600 K": 150, "900 K": 149}, "gap_of_these_bands_eV": 0.04}, "ground_state": {"method": "r²SCAN+rVV10", "program": "dft", "energy_above_hull_meV_per_atom": 0, "magnetic_order": "none"}, "notes_on_the_results": {"notes": ["The bands are r²SCAN's, corrected by a fit to HSE06's own levels at 48 k-points. Near the edges the fit misses a point that is left out of it by about 7 meV, on average.", "The bands have a gap of 0.04 eV, against a gap of 0.09 eV in r²SCAN with spin–orbit coupling. A narrow gap or an overlap can change much with the method, and these results with it. HSE06 was made self-consistent on a thin k-mesh, which can widen a narrow gap by about 0.05 eV.", "Within 0.3 eV of their top, the valence bands have maxima at Γ (one valley) and at a point near k = (0, 0.1, 1.21) (6 valleys, 0.18 eV lower). Here k is in the reciprocal axes of the conventional cell. Valleys with a barrier of under 15 meV between them count as one. Where two bands cross, the interpolation can make the crossing look like a valley.", "The sums count the calculated bands' states within 1.2 eV of the band edges, with BoltzTraP2's limit on the Fermi function's argument (fd._FD_XMAX) set to 60. For the second set, our script finds the mean squared velocity at each energy in bins of 0.005 meV, on up to eight randomly shifted k-meshes.", "BoltzTraP2 interpolated the bands from 856 k-points that symmetry leaves distinct, and misses further points near the edges by about 4 meV. The crystal's lattice planes lie up to 10.3 Å apart, so each k-point near a band edge was put on a line of 16 across the zone, at right angles to those planes. As a check, the sums were repeated with lines of half as many, and with a Fourier series that is smoother from one line to the next, and on a coarser mesh of the interpolated bands, each time with other random shifts. That changes the given tables of Seebeck coefficients and conductivities by 5% or less, with a coefficient's size taken as at least 86 μV/K and at most 500. Any that it changes by over 5%, or doesn't give, is null, as is an axis's coefficient wherever its conductivity is. So is any mass or power factor that rests on one, or itself changes by over 10%, or whose best doping isn't settled.", "The undoped crystal's own electrons and holes change the coefficient by 10 μV/K or more up to 10¹⁸ per cm³ at 300 K, up to 10¹⁹ at 600 K and up to 10²⁰ at 900 K, and the second set's often at heavier doping and lower temperature too. Those values hang on the gap, and on giving electrons and holes the same relaxation time.", "The undoped values hang on the gap, and the coefficient above all on the assumption that electrons and holes have the same relaxation time. At 600 and 900 K the two sets disagree even in its sign, so the bands alone don't settle it.", "The remaining notes are on the crystal's structure and ground state.", "Learned potentials relaxed some other structures of this formula and put them higher, and DFT didn't calculate them, so one may still be lower."]}, "run_times": {"this_property": ["r²SCAN single point, 2 runs (5 atoms): 2 s (64 k-points) and 6 s (338 k-points) on 4 vCPUs (Intel Xeon).", "r²SCAN single point with band energies, 4 runs (5 atoms, 169 k-points): from 6 s (bands at 22 k-points) to 12 s (bands at 88 k-points) on 4 vCPUs (Intel Xeon), summing to 31 s.", "r²SCAN+SOC single point with band energies, 9 runs (5 atoms, 121 k-points): from 15 s (bands at 42 k-points) to 95 s (bands at 159 k-points) on 16 vCPUs, summing to 7.0 min.", "r²SCAN+SOC single point with band energies (5 atoms, 121 k-points, bands at 8 k-points): 49 s on 4 vCPUs (Intel Xeon).", "Gaussian-process model of a hybrid's correction to the bands, 3 runs: 1 s each on 4 vCPUs (AMD EPYC), summing to 3 s.", "HSE06+SOC single point with band energies, 2 runs (5 atoms, 32 k-points, light settings): 5.1 min (bands at 18 k-points) and 5.7 min (bands at 22 k-points) on 16 vCPUs (AMD EPYC).", "BoltzTraP2, band interpolation and Boltzmann transport, 4 runs (5 atoms, 5 bands): from 25 s to 54 s (both of those: 856 irreducible k-points) on 4 vCPUs (AMD EPYC), summing to 2.7 min.", "BoltzTraP2, band interpolation and search for valleys (5 atoms, 5 bands, 178 irreducible k-points): 13 s on 4 vCPUs (AMD EPYC).", "Together these used 5.0 vCPU-hours."]}}